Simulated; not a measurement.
{"formula": "Sr8ZnBi5", "space_group": "I-4", "property": "Bader charges", "method": {"name": "r²SCAN+rVV10, with Bader's analysis of the density", "program": "our DFT code", "known_error": "In our tests on over 100 crystals, our DFT code's and VASP's mean charges of an element differed by 0.01 e in the median, and by about 0.3 e at most, in perchlorates, where our DFT code's match a calculation with all the electrons."}, "notes": ["A Bader charge is not an oxidation state: in a salt it's usually smaller, and in an alloy it also counts how the atoms share the space.", "Our own script averages the atoms' charges, and gives any maximum of the density on a bond between two like atoms of a non-metal or metalloid to those atoms.", "Electrons between the atoms, as in an electride, count as an atom's unless the density has a maximum there.", "The values leave out spin–orbit coupling.", "The remaining notes are on the crystal's structure and ground state.", "r²SCAN+rVV10 can give a metal moments that are too large, or that the real one lacks, and can choose the wrong order."], "values": {"mean_charges_e": {"Sr": 1.34, "Zn": -0.97, "Bi": -1.96}, "mean_basin_volumes_Å3": {"Sr": 22.6, "Zn": 46.1, "Bi": 57.7}}, "structure": {"cell": {"a": 10.088, "c": 10.132}, "sites": [["Sr", "8g", 0.075, 0.3307, 0.9494], ["Sr", "8g", 0.0735, 0.1834, 0.3135], ["Zn", "2a", 0, 0, 0], ["Bi", "2c", 0, 0.5, 0.25], ["Bi", "8g", 0.1348, 0.2538, 0.6302]], "relaxed_in": "r²SCAN+rVV10", "starting_structure": "a calculated one from the Alexandria database"}, "ground_state": {"method": "r²SCAN+rVV10", "program": "our DFT code", "energy_above_hull_meV_per_atom": 76, "magnetic_order": "ferromagnetic"}, "run_times": {"this_property": ["Our DFT code, r²SCAN+rVV10 single point with Bader charges (14 atoms, 192 k-points, spin-polarised): 1.7 min on 16 vCPUs (Intel Xeon)."]}}